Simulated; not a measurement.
{"formula": "ScHfS3", "space_group": "P-6c2", "property": "orbital make-up of the electronic states", "method": {"name": "r²SCAN, with Löwdin's projections of the states", "program": "our DFT code", "known_error": "In our tests on 61 crystals, our DFT code and VASP agreed within 0.05 eV on a centre and 1 point on a share nine times in ten, but another choice of orbitals often changes a share by 10 to 60% of itself, and typically moves a centre by 0.1 eV, or by 0.3 for an early metal's d and 0.7 for a metal's p."}, "notes": ["Our DFT code projects the states on free atoms' orbitals, made orthogonal by Löwdin's method, and our own script averages over energy, so counts and shares are approximate.", "A shell's centre is the mean energy of the middle 80% of its filled states, over all its element's atoms, and its marks are the means around their 10% and 90% points. Its count includes its share of the bonds, so a formally empty shell has one too.", "Energies are from the Fermi level, and states are counted down to −17 eV. A shell may have gaps between its marks, so its centre is a mean and needn't be a level. Weight in a distant band can pull a mark far out, and the centre too.", "Densities of states are of both spins, and are converged to about 5%, except beside narrow peaks and in dips. Those at the Fermi level are averaged over about 0.1 eV, so beside a steep edge they take in its tail.", "The rest of the states lies in shells that aren't named, such as most elements' outer s, or in no orbital, as between the atoms. Most metals' empty p shells aren't projected on, so their neighbours' counts and shares take in part of that weight.", "The d shell of Sc is wide enough to take in part of the neighbours' states, so its weight in the filled states and at the Fermi level can be too high.", "These states are calculated without spin–orbit coupling, which would split Hf 5d."], "values": {"filled_shells": {"Sc 3d": {"electrons_per_atom": 1.8, "centre_eV": null, "lower_mark_eV": null, "upper_mark_eV": -0.5}, "Hf 5d": {"electrons_per_atom": 2.8, "centre_eV": null, "lower_mark_eV": null, "upper_mark_eV": -1.0}, "S 3p": {"electrons_per_atom": 4.7, "centre_eV": -4.28, "lower_mark_eV": -5.9, "upper_mark_eV": -2.8}}, "states_at_the_fermi_level_per_eV_per_atom": 0.21, "mean_states_per_eV_per_atom_in_ranges_from_the_fermi_level": {"−1.5 to 0 eV": 0.13, "−0.3 to 0 eV": 0.21, "0 to 0.3 eV": 0.23, "0 to 1.5 eV": 0.58}, "shares_at_the_fermi_level_percent": {"Sc 3d": 43, "Hf 5d": 34, "S 3p": 18, "the rest": 4}, "states_at_the_fermi_level_per_eV_per_atom_of_its_element": {"Sc 3d": 0.46, "Hf 5d": 0.37, "S 3p": 0.065}}, "structure": {"cell": {"a": 6.311, "c": 6.216}, "sites": [["Sc", "2a", 0, 0, 0], ["Hf", "2c", "1/3", "2/3", 0], ["S", "6k", 0.0153, 0.3365, 0.25]], "relaxed_in": "r²SCAN", "starting_structure": "a calculated one from the Alexandria database"}, "ground_state": {"method": "r²SCAN", "program": "our DFT code", "energy_above_hull_meV_per_atom": 75, "magnetic_order": "none"}, "notes_on_the_results": {"notes": ["Part of Sc 3d lies far down, among the s bands, which pull its lower mark down to −10.2 eV, and can pull its centre too, which comes out at −3.98 eV, so neither is given as a value.", "Part of Hf 5d lies far down, among the s bands, which pull its lower mark down to −12.3 eV, and can pull its centre too, which comes out at −4.93 eV, so neither is given as a value.", "Within 1.5 eV of the Fermi level the density of states, per eV and atom and averaged over about 0.1 eV, is highest (1.13) at +1.40 eV. Unaveraged, it is under 0.002, as in a gap or a very light band, from about −2.01 to −1.26 eV."]}, "run_times": {"this_property": ["Our DFT code, r²SCAN single point with density of states (10 atoms, 294 k-points, 1,584-point k-mesh for the density of states): 22 s on 16 vCPUs (Intel Xeon)."]}}